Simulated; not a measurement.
{"formula": "PtP2", "space_group": "Pa-3", "property": "self-trapping of a carrier as a small polaron", "of": {"carrier": "hole"}, "method": {"name": "r²SCAN supercell at one k-point, searched from several distortions in PBEsol, with the carrier's self-interaction avoided by taking its energy from an orbital of the distorted, neutral cell and its forces from a run with a twentieth of it", "program": "VASP 6.6.1, with our DFT code for the permittivities", "known_error": "In 34 cases in oxides and halides, of which only three were free holes, it agreed with measurement on whether a carrier traps itself."}, "notes": ["The values leave out spin–orbit coupling.", "The remaining notes are on the crystal's structure and ground state.", "The gap in r²SCAN is typically 20 to 30% too narrow, by our tests."], "caution": "Some of these results are doubtful; see the notes after them.", "structure": {"cell": {"a": 5.725}, "sites": [["Pt", "4a", 0, 0, 0], ["P", "8c", 0.39, 0.39, 0.39]], "relaxed_in": "r²SCAN", "starting_structure": "a measured one from the Crystallography Open Database"}, "values": {"trapping_energy_eV": 0.0}, "ground_state": {"method": "r²SCAN", "program": "our DFT code", "energy_above_hull_meV_per_atom": 0, "magnetic_order": "none"}, "notes_on_the_results": {"notes": ["The supercell has 48 atoms, and its images lie 9.9 Å apart. In that cell, at one mean-value k-point, away from Γ, VASP relaxed four starting distortions with PBEsol, in which none bound the hole, and then the likeliest of them with r²SCAN. In r²SCAN, at that k-point, the undistorted cell's highest filled orbital is 53% on P and 47% on Pt, counting only what lies within spheres about the atoms.", "No self-trapped hole was found. From the likeliest starting structure it spread too far to count as localised in both functionals, even when the forces that it exerts on the atoms were artificially increased. So the trapping energy is given as 0. A large polaron, wider than the cell, isn't ruled out.", "A starting distortion around a single atom was calculated for P and Pt. Much of the valence-band top lies on Pt.", "The remaining notes are on the crystal's structure and ground state.", "Learned potentials relaxed some other structures of this formula and put them higher, and DFT didn't calculate them, so one may still be lower."]}, "run_times": {"this_property": ["Our DFT code, r²SCAN single point (12 atoms, 54 k-points): 6 s on 4 vCPUs (AMD EPYC).", "Our DFT code, r²SCAN DFPT Γ-point phonons, permittivity and Born charges with their ground state (12 atoms, 5×5×5 k-mesh, 8×8×8 k-mesh for the density and further k-points of its own for the field's response): 48 s on 16 vCPUs (AMD EPYC)."]}}